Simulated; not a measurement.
{"formula": "BiCu6O8", "space_group": "Fm-3m", "property": "effective masses", "method": {"name": "r²SCAN without spin–orbit coupling or phonons, as the bare bands' conductivity masses, averaged over each edge's carriers at 300 K", "program": "The DFT code and BoltzTraP2 26.3.1", "known_error": "Our tests don't cover masses that fail their checks, or that are from a gap under 0.1 eV."}, "notes": ["The remaining notes are on the crystal's structure and ground state.", "r²SCAN binds monovalent Cu in oxides too weakly against divalent Cu and the metal, by about 0.1 eV for each Cu atom in our test against measurement. So it makes Cu₂O unstable against CuO and Cu, though the real one is stable.", "r²SCAN can choose the wrong magnetic order, or give one to a crystal that really has none."], "caution": "Some of these results are doubtful; see the notes after them.", "values": {"electron_mass_mₑ": null, "hole_mass_mₑ": null}, "structure": {"cell": {"a": 9.303}, "sites": [["Bi", "4a", 0, 0, 0], ["Cu", "24d", 0, 0.25, 0.25], ["O", "32f", 0.1447, 0.1447, 0.1447]], "relaxed_in": "r²SCAN", "starting_structure": "a calculated one, made by putting other elements into a structure from the Materials Project or the Crystallography Open Database and relaxing it with the learned potential PET-OMat"}, "ground_state": {"method": "r²SCAN", "program": "dft", "energy_above_hull_meV_per_atom": 67, "magnetic_order": "antiferromagnetic"}, "notes_on_the_results": {"notes": ["Carrier masses, by BoltzTraP2 on the DFT code's bands in r²SCAN without spin–orbit coupling, whose gap is 0.05 eV. They are averaged over the carriers in all of a band edge's valleys at 300 K, with one relaxation time, and over magnetic domains. The figures in these notes are only a guide, and aren't given as values.", "Electrons: 1.33 mₑ in all directions. Their density-of-states mass, with all bands and valleys, is 1.21 mₑ. At the edge's own wavevector, the next band of its spin lies 0.41 eV higher. Among the states within 0.1 eV of the edge, that vertical distance falls to about 0.23 eV.", "Holes: 4.28 mₑ in all directions. Their density-of-states mass, with all bands and valleys, is 4.81 mₑ. At the edge's own wavevector, the next band of its spin lies 0.37 eV lower. Among the states within 0.1 eV of the edge, that vertical distance falls to about 0.27 eV.", "The magnetic cell is twice as large as the crystal's primitive cell. That folds the bands, so the next band can be the same one, brought from another wavevector.", "With a gap under 0.1 eV the masses are unsure, since a slight error in the levels could close it, or change a light mass greatly.", "The remaining notes are on the crystal's structure and ground state.", "In its magnetic order, a distortion strains the crystal by up to 0.3% and shifts atoms by up to 0.02 Å, which is averaged out in the structure that is given.", "Without a U, the gap in r²SCAN of a compound with moments on an open d shell can be several times too narrow."]}, "run_times": {"this_property": ["r²SCAN single point with band energies, 7 runs (30 atoms, 216 k-points, spin-polarised): from 51 s (bands at 24 k-points) to 2.8 min (bands at 160 k-points) on 16 vCPUs (AMD EPYC), summing to 16 min.", "BoltzTraP2, band interpolation and Boltzmann transport (30 atoms, 14 bands, 254 irreducible k-points): 7 s on 4 vCPUs (AMD EPYC).", "Together these used 4.3 vCPU-hours."]}}